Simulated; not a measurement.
{"formula": "Li15Pd4", "space_group": "I-43d", "property": "dilute substitutional solute", "of": {"solute": "Al"}, "method": {"name": "r²SCAN supercell, relaxed in a fixed cell and corrected for its strain", "program": "dft", "known_error": "In pure non-magnetic metals, plain r²SCAN missed 22 measured heats of solution by 0.13 eV on average and up to 0.5, 32 changes of volume by 0.6 Å³ and up to 3.8, with transition metals' the worst, and 18 bindings with a vacancy by 0.07 eV and up to 0.2, and all three heats at saturation were 0.3 to 0.7 eV too high; no compound was checked."}, "notes": ["One atom of Al took the place of one of Li or Pd in a supercell of 76 atoms that repeats every 10.6 Å, and the atoms were relaxed in the fixed cell. Each of three unlike sites was calculated.", "An element's sites are numbered in the order in which the structure lists them."], "values": {"replaces": "Li", "site": ["Li", "48e", 0.0398, 0.38, 0.1545], "heat_of_solution_from_its_element_eV": -0.81, "chemical_potential_of_the_replaced_atom_for_that_heat_from_its_element_eV": -0.05, "heat_of_solution_at_saturation_eV": 0.26, "change_of_volume_Å3_per_solute_atom": -0.6}, "structure": {"cell": {"a": 10.6}, "sites": [["Li", "12a", 0.375, 0, 0.25], ["Li", "48e", 0.0398, 0.38, 0.1545], ["Pd", "16c", 0.2049, 0.2049, 0.2049]], "relaxed_in": "r²SCAN", "starting_structure": "a calculated one from the Materials Project"}, "ground_state": {"method": "r²SCAN", "program": "dft", "energy_above_hull_meV_per_atom": 0, "magnetic_order": "none"}, "notes_on_the_results": {"notes": ["Its heat of solution on Li2 is −0.81 eV, counted from fcc Al (space group Fm-3m), so dissolving it gives off heat. That is for the growth of the host that favours the solute most, with a chemical potential, counted from the element at 0 K, of −0.05 eV for Li, in equilibrium with solid Li₂Pd from the Materials Project. The heat would be −0.77 eV on Li1 and −0.09 eV on Pd, in the growth that favours each. So those differences needn't be site preferences. The Al prefers the site of Li2 to that of Pd by 0.89 eV where the host is grown poorest in Li, and the site of Li2 to that of Pd by 0.68 eV where it is poorest in Pd. At saturation the heat on Li2 is 0.26 eV, with chemical potentials, counted from the elements at 0 K, of −1.03 eV for Al and 0.00 eV for Li, in equilibrium with elemental Li and solid Li₃Pd₃Al₂ from Alexandria. That heat depends on how stable solid Li₃Pd₃Al₂ really is, for which only a predicted structure was used. The higher the heat at saturation, the less dissolves.", "With the Al on Li2, relaxing moves the nearest atoms: 3 Pd by 0.18 Å inwards on average; 7 Li by between 0.05 Å inwards and 0.10 Å outwards. The Al ends 0.10 Å off the site, and as nearest neighbours has 3 Pd at 2.47 to 2.56 Å and 7 Li at 2.70 to 2.98 Å. By the cell's stress and the host's bulk modulus, each atom of Al would shrink the crystal by 0.6 Å³, or 4% of a mean atom's volume. This state has no moments, and no run started with one on the solute.", "On Li1 the Al would change the volume by −2.9 Å³, and has 4 Pd at 2.64 Å and 8 Li at 2.75 to 2.83 Å. On Pd it would change the volume by +11.1 Å³, and has 12 Li at 2.75 to 2.92 Å.", "No site between the atoms was calculated. Each cell was relaxed again after the Al had been pushed 0.3 Å off its place, so that no symmetry could hold it. That gained no more than 0.02 eV. A lower form may still have been missed. Zero-point motion and the entropy of vibrations are left out."]}, "run_times": {"this_property": ["Choice of a supercell: 3 s on 16 vCPUs (AMD EPYC).", "r²SCAN single point, 10 runs: from 18 s (38 atoms, 256 k-points) to 6.5 min (76 atoms, 128 k-points) on 16 vCPUs, summing to 22 min.", "r²SCAN relaxation in a fixed cell, 9 runs (76 atoms, 3×3×3 k-mesh): from 18 s to 1.9 min (both of those: 4 steps) on 16 vCPUs, summing to 8.6 min.", "Together these used 8.1 vCPU-hours.", "Its runs, timed or not, include those on the perfect crystal, but not any shared ones behind its elements' energies and its competing phases."]}}